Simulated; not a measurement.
{"formula": "Ag3P11", "space_group": "Cm", "property": "surface energy and band edges", "of": {"face": "(0 0 1)", "terminations": ["Ag, with AgP2 at 0.22 Å beneath it as cut", "Ag, with P at 0.43 Å beneath it as cut"]}, "method": {"name": "r²SCAN on a slab", "program": "dft"}, "notes": ["The cut breaks 8.1 Ag–P (2.48 to 2.54 Å) bonds per nm², for the two new faces together.", "The slab's two sides differ, so its energy and stress are their means, and any pair of numbers is in the order of the terminations.", "The slab is bare and stoichiometric. A learned potential (PET-OMat) chose its cut."], "caution": "Some of these results are doubtful; see the notes after them.", "values": {"mean_surface_energy_J_per_m2": null, "ionisation_energy_eV": null, "electron_affinity_eV": null}, "structure": {"cell": {"a": 13.049, "b": 7.587, "c": 6.637, "beta": 118.92}, "sites": [["Ag", "2a", 0, 0, 0], ["Ag", "2a", 0.2921, 0, 0.0269], ["Ag", "2a", 0.589, 0, 0.7982], ["P", "2a", 0.0832, 0, 0.7245], ["P", "2a", 0.4917, 0, 0.0485], ["P", "2a", 0.8104, 0, 0.0399], ["P", "4b", 0.0209, 0.2443, 0.5272], ["P", "4b", 0.0802, 0.2713, 0.2622], ["P", "4b", 0.2627, 0.3507, 0.498], ["P", "4b", 0.3333, 0.2775, 0.2676]], "relaxed_in": "r²SCAN", "starting_structure": "a measured one from the Crystallography Open Database", "slab": {"atoms": 42, "thickness_A": 17.4, "surface_cell": {"a": 7.55, "b": 7.55, "gamma": 119.7}}}, "ground_state": {"method": "r²SCAN", "program": "dft", "energy_above_hull_meV_per_atom": 0, "magnetic_order": "none"}, "notes_on_the_results": {"notes": ["As cut, the slab has an electric field inside, from a polar cut or from charge that passes between its sides, and it wasn't relaxed. Another termination of this face needn't have one. Such a field tilts a slab's levels, and makes its energy depend on its thickness. So its figures are unreliable, and none is given as a value.", "The remaining notes are on the crystal's structure and ground state.", "At its size, the gap in r²SCAN is typically 20 to 40% too narrow, by our tests, and can be under half the real one."], "on_the_method": {"known_error": "None applies, since it gives no value."}}, "run_times": {"this_property": ["The learned potential PET-OMat, first guess at the structure, which DFT may not use (14 atoms): 11 s on 4 vCPUs (AMD EPYC).", "The learned potential PET-OMat, screening and relaxations of candidate slabs, 4 runs (at most 128 atoms): from 66 s (1 face) to 8.0 min (13 faces) on 16 vCPUs, summing to 12 min.", "r²SCAN single point, 33 runs: from 13 s (28 atoms, 12 k-points, cell with vacuum) to 10 min (140 atoms, 32 k-points, cell with vacuum) on 16 vCPUs, summing to 79 min.", "r²SCAN single point, 6 runs: from 19 s (14 atoms, 96 k-points) to 37 s (28 atoms, 9 k-points, cell with vacuum) on 4 vCPUs (AMD EPYC), summing to 3.0 min.", "r²SCAN relaxation in a fixed cell, 11 runs (cell with vacuum): from 26 s (28 atoms, 9 k-points, 7 steps) to 12 min (140 atoms, 15 k-points, 7 steps) on 16 vCPUs (AMD EPYC), summing to 25 min.", "HSE06 single point with band energies (14 atoms, 48 k-points, bands at 2 k-points): 40 s on 16 vCPUs (AMD EPYC).", "r²SCAN single point with band energies, 2 runs (14 atoms, bands at 1 k-point): 8 s (48 k-points) and 16 s (75 k-points) on 4 vCPUs (AMD EPYC).", "r²SCAN single point with band energies (42 atoms, 16 k-points, bands at 13 k-points, cell with vacuum): 39 s on 16 vCPUs (AMD EPYC).", "HSE06 single point (84 atoms, 6 k-points, cell with vacuum): 85 min on 32 vCPUs (AMD EPYC).", "HSE06 single point, 3 runs (28 atoms, cell with vacuum): from 4.7 min (9 k-points) to 13 min (12 k-points) on 16 vCPUs (AMD EPYC), summing to 24 min.", "Together these used 83 vCPU-hours.", "These runs were for 8 cuts of its faces together."]}}